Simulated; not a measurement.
{"formula": "InSb", "space_group": "F-43m", "property": "sound speeds, the Debye temperature, and rough estimates of the thermal conductivity", "method": {"name": "Christoffel's equation for sound, starting from the crystal as relaxed in r²SCAN", "program": "dft", "run_in": "r²SCAN", "by_quantity": ["Debye temperature, longitudinal speed of sound, transverse speed of sound: r²SCAN, from the elastic constants"], "in_general": "The elastic constants, from strained cells in the ground state's own method, give the speeds and the Debye temperature. Cahill's model gives the conductivity of a glass, and Slack's formula a rough one for the crystal, with no scattering calculated and the anharmonicity guessed from Poisson's ratio. In our test on 51 measured crystals, with r²SCAN's elastic constants, Slack's was typically off by a factor of 2.6, either way. The ground state's own program gives the stresses. Our own scripts fit the elastic constants to them, and apply the published formulas."}, "values": {"longitudinal_sound_speed_of_a_polycrystal_in_km/s": 3.63, "shear_sound_speed_of_a_polycrystal_in_km/s": 2.01, "Debye_mean_of_the_sound_speeds_in_km/s": 2.22, "highest_sound_speed_in_any_direction_in_km/s": 3.85, "lowest_sound_speed_in_any_direction_in_km/s": 1.64, "acoustic_impedance_of_a_polycrystal_in_MRayl": 20.2, "Debye_temperature_from_the_elastic_constants_in_K": 202, "least_lattice_thermal_conductivity_at_300_K_by_Cahill's_model_in_W/(m_K)": 0.38, "lattice_thermal_conductivity_at_300_K_by_Slack's_formula_in_W/(m_K)": null}, "structure": {"cell": {"a": 6.556}, "sites": [["In", "4a", 0, 0, 0], ["Sb", "4c", 0.25, 0.25, 0.25]], "relaxed_in": "r²SCAN", "starting_structure": "a measured one from the Crystallography Open Database"}, "notes_on_the_results": {"notes": ["Sound, from the elastic constants by the DFT code's r²SCAN: in a polycrystal 3.63 km/s lengthwise and 2.01 in shear, from a bulk modulus of 43.5 GPa, a shear modulus of 22.5 GPa and a density of 5.58 g/cm³. Its acoustic impedance is 20.2 MRayl.", "The three waves' speeds in km/s are 3.37, 2.30 and 2.30 along a. Over all directions they range from 1.64 to 3.85.", "Debye temperature: 202 K, from a mean speed of 2.22 km/s, which is over the single crystal's directions and weights the slowest waves most.", "Cahill's model gives 0.38 W/(m K) at 300 K for the conductivity that its lattice would have as a glass, which is roughly the least that it could have.", "In r²SCAN it is a metal, whose electrons carry and scatter heat, so Slack's estimate is left out."]}, "run_times": {"this_calculation": ["r²SCAN relaxation in a fixed cell for the elastic constants, 2 runs (2 atoms, 18×18×18 k-mesh, 3 steps): 26 to 33 s each on 16 vCPUs (Intel Xeon)."]}}